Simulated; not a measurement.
{"formula": "Fe3Al", "space_group": "Fm-3m", "property": "core-level shift in X-ray photoemission", "of": {"line": "Al 2p", "reference": "aluminium, in space group 225"}, "method": {"name": "r²SCAN without spin–orbit coupling, with a core electron lifted to the Fermi level on one atom in a supercell of 32 atoms, and the valence electrons relaxed (ΔSCF). Our own script subtracts the reference crystal's result", "program": "VASP 6.6.1", "known_error": "Our only tests on magnets were ten lines of Fe, Co, Ni, NiO, Co₃Sn₂S₂, CuBi₂O₄ and VN (to which r²SCAN gives moments), of which divalent Cu's lay 1.5 eV below the measured one, and the others from 0.7 below to 0.4 above, while in ionic oxides without moments most lines were about 1 eV too high."}, "notes": ["A positive shift is a higher binding energy than the reference's. The initial-state part is from the level's depth in the ground state, and the screening part is positive where the hole is screened less well than in the reference. Satellites, vibrations and surfaces are left out.", "The level's depth is from the crystal's own cell, and the screening part from two runs of the supercell with the same settings, with the hole and without. There the hole's atom is a species of its own, and the others may have softer PAW files.", "The reference was calculated at its measured structure.", "The remaining notes are on the crystal's structure and ground state.", "A real form can lie above another if it is made at high pressure or temperature. DFT can also misrank two forms, as r²SCAN puts rutile above anatase, and hcp Co above bcc.", "r²SCAN puts the magnetic metals Cr, Fe and Co too low in energy beside many of their compounds, so one that has been made can seem unstable, most of all where that element is among its competing phases.", "r²SCAN can give a metal moments that are too large, or that the real one lacks, and can choose the wrong order."], "caution": "The crystal's structure or ground state is in some doubt; see the notes after the results.", "structure": {"cell": {"a": 5.785}, "sites": [["Fe", "4a", 0, 0, 0], ["Fe", "8c", 0.25, 0.25, 0.25], ["Al", "4b", 0.5, 0.5, 0.5]], "relaxed_in": "r²SCAN", "starting_structure": "a calculated one from the Materials Project"}, "values": {"binding_energy_from_the_fermi_level_eV": 71.79, "binding_energy_shift_eV": -0.91, "initial_state_part_eV": -1.24, "screening_part_eV": 0.33, "counted_from": "the Fermi level", "reference_counted_from": "the Fermi level"}, "ground_state": {"method": "r²SCAN", "program": "our DFT code", "energy_above_hull_meV_per_atom": 46, "magnetic_order": "ferromagnetic"}, "notes_on_the_results": {"notes": ["The spins were started in the crystal's ferromagnetic order. The reference, aluminium, is calculated with no moments allowed, so any shift includes what the moments themselves do.", "The remaining notes are on the crystal's structure and ground state.", "The crystal lies 46 meV per atom above another structure of this formula, one from our own calculations in space group R-3m."]}, "run_times": {"this_property": ["VASP, r²SCAN ground state with its core levels, 2 runs: 12 s (1 atom, 23×23×23 k-mesh) and 59 s (4 atoms, 16×16×16 k-mesh, spin-polarised) on 16 vCPUs (AMD EPYC).", "VASP, r²SCAN ΔSCF core-level binding energy from a ground state and a core-hole run, 2 runs (4×4×4 k-mesh): 77 s (27 atoms) and 5.1 min (32 atoms, spin-polarised) on 16 vCPUs (AMD EPYC).", "Together these used 2.0 vCPU-hours.", "Its runs, timed or not, include those on its reference."]}}